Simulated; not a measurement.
{"title": "an adsorbed MoOF₂ taking F from the terrace, and leaving as MoOF₃, on Mo(110) with 1 F on the cell's terrace", "sort": "a metal adatom's uptake of a ligand, and its desorption", "process": "chemical etching, by neutral molecules or atoms in a vacuum, with no ions, light or solvent", "equation": "*MoOF₂ + *F → MoOF₃(g)", "notation": "A star marks an atom or group that is bound to the metal, and (g) one molecule in the gas. The adatom is written with every ligand that touches it, whether or not that also touches the terrace.", "surface": "Mo(110), with one Mo adatom as *MoOF₂, and 1 further F on the terrace in each cell (0.9 per nm²). A learned potential relaxed 240 arrangements, and DFT 3 of the lowest that have just those ligands on the adatom, a further F near it and a whole terrace. The lowest that kept those ligands and the terrace in DFT began the search for paths. But the energies count from a form that r²SCAN+rVV10 puts about 0.18 eV lower. It came from a later check, which compared the minima that DFT had already met with any new ones that a learned potential proposed and DFT relaxed, with the further F at any distance. Another may be lower still.", "series": [{"series": "A metal's adatom takes a ligand from the terrace and desorbs (the element that it takes: F; the atoms of that element that it already has: 2; its other ligands, which are O atoms: 1; the atoms of that element on the cell's terrace: 1)", "what_changes": "the metal and its face", "here": "Mo on Mo(110)"}, {"series": "A metal's adatom takes a ligand from the terrace and desorbs (the metal and its face: Mo on Mo(110); the atoms of that element that it already has: 2; its other ligands, which are O atoms: 1; the atoms of that element on the cell's terrace: 1)", "what_changes": "the element that it takes", "here": "F"}, {"series": "A metal's adatom takes a ligand from the terrace and desorbs (the metal and its face: Mo on Mo(110); the element that it takes: F; its other ligands, which are O atoms: 1; the atoms of that element on the cell's terrace: 1)", "what_changes": "the atoms of that element that it already has", "here": 2}, {"series": "A metal's adatom takes a ligand from the terrace and desorbs (the metal and its face: Mo on Mo(110); the element that it takes: F; the atoms of that element that it already has: 2; the atoms of that element on the cell's terrace: 1)", "what_changes": "its other ligands, which are O atoms", "here": 1}, {"series": "A metal's adatom takes a ligand from the terrace and desorbs (the metal and its face: Mo on Mo(110); the element that it takes: F; the atoms of that element that it already has: 2; its other ligands, which are O atoms: 1)", "what_changes": "the atoms of that element on the cell's terrace", "here": 1}], "method": {"slab": "The slab was cut from the bulk crystal, with 4 atomic layers. The lowest 2 are held at the bulk's places. For this record DFT relaxed all but the 32 held atoms of the slab's 69 (Mo₆₅OF₃), in a periodic cell of 10.89 by 10.89 Å at 109° (1.12 nm²) that is 22.5 Å high.", "dft": "Plane-wave PAW DFT, with a cutoff of 570 eV (around which the plane waves fade out), a 3×3 mesh of k-points centred on Γ, Gaussian smearing of 0.2 eV and a dipole correction. Each gas is one molecule in a box, at the same cutoff. Structures were converged on r²SCAN+rVV10's own forces, to 0.03 eV/Å unless a doubt says otherwise, by our optimiser, in which a learned potential only chooses the next point. Each energy is then a single point with a search for lower electronic states, magnetic ones included. The values in rev-vdW-DF2 and RPBE are such single points on r²SCAN+rVV10's structures, and not those methods' own minima or saddles. RPBE has no dispersion term, so can put a state that dispersion binds, as it does a large adsorbed molecule, far too high. The values on a finer k-mesh are single points on the same structures.", "search": "Paths were searched with the potential PET-MAD (PET-MAD-S 1.6, learned from r²SCAN without spin), with D3(BJ) added. From 2 choices of reacting atoms it relaxed 95 poses with the bonds half made, tried to climb from 2 of them to saddles, and drove the bonds from 10 other starts, and found 12 paths, repeats included. The choices were of these sorts: with F pulled along the terrace; with F pulled off the terrace. 3 of the lowest paths were then tried in DFT. The record gives the lowest, preferring those without side reactions. Each saddle has a negative curvature in DFT, and was followed down on both sides. A lower path, or another reaction altogether, may exist. Beside those counts, a second search from 22 new starts, with another learned potential, offered DFT one further path. A further search with the first potential set a terrace's F down all around the group, and pulled it in from 8 places where it came to rest. That gave no path, or none that looked clearly better, for DFT to follow. The path leaves out a move of over 1 Å on the terrace. So a learned potential tried 267 hops, turns and uptakes, in search of a whole route, with any minima that the terrace's symmetry or an exchange of like atoms relates taken as one. DFT sized 2 routes, by a few steps of relaxation at new minima, and across the proposed modes of new saddles.", "zero_point_terms": "They are harmonic, from the vibrations of 9 atoms at and around the reacting bonds, with all the others held.", "warnings": "The optimiser's points go through the program's interface for dynamics, which can warn of a trajectory's energy whenever the search jumps to an unrelated structure. A real change of electronic state at a given structure shows against its single point, and is then listed as a doubt."}, "known_errors": ["This sort of step hasn't been checked against measurements. In a related check of 14 measured bonds of H, O, Cl and I atoms to metals, r²SCAN+rVV10 overbound by a mean 12% (28% in the four with a halogen), where RPBE erred by 5%.", "In 25 such steps whose site and path were searched again, from other seeds and harder, the barrier moved by a mean 0.09 eV (16%). It fell by 0.1 to 0.2 eV in four, and rose by 0.1 to 0.5 eV in six. ", "Energies are electronic ones, extrapolated to no smearing, with no zero-point, thermal or entropy terms and no spin–orbit coupling. They hold for this slab and coverage, and the slab's size wasn't varied for this case.", "The adatom stands for one that a step edge, an ion or earlier etching has supplied, and the cost of making it isn't included. Real metals often etch through a thicker reacted layer, or as dimers and trimers, which weren't calculated."], "doubts": ["The leaving molecule has an open shell, for which semilocal DFT without spin–orbit coupling is less sure. That bears only on the energies to the gas.", "Some of these results are doubtful; see the notes after them."], "reacting_bonds": {"mechanism_searched": "The adatom binds one more F, which may also stay bound to the terrace. The path ends at the adsorbed MoOF₃, if that has a minimum, and the desorption is then given only as an energy.", "bonds_to_form": ["Mo65–F69"], "bonds_free_to_break_or_stay": ["Mo51–F69", "Mo56–F69"]}, "outcome": "One saddle was found on the path. The step's largest rise is from the surface before the step to the products apart. The barrier counts from before a move of 2.6 Å to the path's start, whose own saddle wasn't located. At the path's end the new ligand is on 1 terrace atom.", "values": [{"quantity": "barrier", "definition": "The energy of the saddle less that of the surface before the step. The path itself starts 0.18 eV above the latter, and no saddle between those two was converged.", "eV": {"r²SCAN+rVV10": 0.71, "rev-vdW-DF2": 0.68, "RPBE": 0.71, "r²SCAN+rVV10 on a finer k-mesh": 0.71}, "agreement": "The slab's 2 methods with dispersion span 0.03 eV, or 4% of r²SCAN+rVV10's value.", "zero_point_term_to_add_eV": {"r²SCAN+rVV10": 0.01}}, {"quantity": "reverse barrier", "definition": "The energy of the saddle less that of the path's end.", "eV": {"r²SCAN+rVV10": 0.13, "rev-vdW-DF2": 0.13, "RPBE": 0.14, "r²SCAN+rVV10 on a finer k-mesh": 0.14}, "agreement": "The slab's 2 methods with dispersion span 0.00 eV, or 0% of r²SCAN+rVV10's value.", "zero_point_term_to_add_eV": {"r²SCAN+rVV10": 0.0}}, {"quantity": "largest rise", "definition": "Each method's own largest rise from one state to a later one, between the reactants and the products, among the states that it calculated. In r²SCAN+rVV10 it's from the surface before the step to the products apart.", "eV": {"r²SCAN+rVV10": 4.9, "rev-vdW-DF2": 4.47, "RPBE": 2.93, "r²SCAN+rVV10 on a finer k-mesh": 4.93}, "agreement": "The slab's 2 methods with dispersion span 0.43 eV, or 9% of r²SCAN+rVV10's value.", "zero_point_term_to_add_eV": {"r²SCAN+rVV10": -0.02}}, {"quantity": "reaction energy", "definition": "The energy of the products apart less that of the surface before the step. It's negative where the step releases energy. The surface after was relaxed from this path's end, and may not be in its lowest form.", "eV": {"r²SCAN+rVV10": 4.9, "rev-vdW-DF2": 4.47, "RPBE": 2.93, "r²SCAN+rVV10 on a finer k-mesh": 4.93}, "agreement": "The slab's 2 methods with dispersion agree on the sign, and span 0.43 eV, or 9% of r²SCAN+rVV10's value. RPBE, without dispersion, has the same sign as r²SCAN+rVV10.", "zero_point_term_to_add_eV": {"r²SCAN+rVV10": -0.02}}, {"quantity": "reaction energy before anything leaves", "definition": "The energy of the path's end less that of the surface before the step. The path's end may not be the adsorbed product's lowest form.", "eV": {"r²SCAN+rVV10": 0.58, "rev-vdW-DF2": 0.54, "RPBE": 0.57, "r²SCAN+rVV10 on a finer k-mesh": 0.57}, "agreement": "The slab's 2 methods with dispersion agree on the sign, and span 0.04 eV, or 7% of r²SCAN+rVV10's value. RPBE, without dispersion, has the same sign as r²SCAN+rVV10.", "zero_point_term_to_add_eV": {"r²SCAN+rVV10": 0.01}}, {"quantity": "desorption energy of what leaves", "definition": "The energy of the products apart less that of the path's end. It includes the surface's relaxation afterwards, and no barrier to it was searched for. The path's end may not be the adsorbed product's lowest form.", "eV": {"r²SCAN+rVV10": 4.32, "rev-vdW-DF2": 3.93, "RPBE": 2.35, "r²SCAN+rVV10 on a finer k-mesh": 4.36}, "agreement": "The slab's 2 methods with dispersion agree on the sign, and span 0.39 eV, or 9% of r²SCAN+rVV10's value. RPBE, without dispersion, has the same sign as r²SCAN+rVV10.", "zero_point_term_to_add_eV": {"r²SCAN+rVV10": -0.02}}, {"quantity": "reaction energy to the lowest adsorbed product found", "definition": "The energy of the lowest adsorbed product found, less that of the surface before the step. It came from a later check, which compared the minima that DFT had already met with any new ones that a learned potential proposed and DFT relaxed. No path to it is given. In it the adatom is on 4 terrace atoms, and has O at 1.84 Å (on 1 terrace atom), F at 1.87 Å (clear of the terrace), F at 2.03 Å (on 1 terrace atom) and F at 2.03 Å (on 1 terrace atom).", "eV": {"r²SCAN+rVV10": 0.34, "rev-vdW-DF2": 0.24, "RPBE": 0.06, "r²SCAN+rVV10 on a finer k-mesh": 0.34}, "agreement": "The slab's 2 methods with dispersion agree on the sign, and span 0.10 eV, or 29% of r²SCAN+rVV10's value. RPBE, without dispersion, has the same sign as r²SCAN+rVV10."}, {"quantity": "desorption energy from the lowest adsorbed product found", "definition": "The energy of the products apart less that of this adsorbed product. No barrier to it was searched for.", "eV": {"r²SCAN+rVV10": 4.55, "rev-vdW-DF2": 4.23, "RPBE": 2.87, "r²SCAN+rVV10 on a finer k-mesh": 4.59}, "agreement": "The slab's 2 methods with dispersion agree on the sign, and span 0.32 eV, or 7% of r²SCAN+rVV10's value. RPBE, without dispersion, has the same sign as r²SCAN+rVV10."}], "rate_constants": {"about": "log₁₀ of rates in s⁻¹ over one saddle at one site, by harmonic transition-state theory. Each takes its method's energies, and r²SCAN+rVV10's quantum vibrations of the atoms that the zero-point terms cover, with those under 50 cm⁻¹ raised to that. The spread is that of the methods with dispersion. It isn't the whole error, since tunnelling, other paths, anharmonic motion and the other atoms' entropy are left out. None is given where a barrier is too low for the theory, or from a molecule that the method binds by under 3kT. They haven't been checked against measurements, and aren't rates of growth or etching.", "tables": [{"of": "From the surface before the step over the saddle. The products lie above this saddle, so the whole step can be far slower.", "rates": [{"celsius": 25, "log10_per_second": {"r²SCAN+rVV10": -0.1, "rev-vdW-DF2": 0.5, "RPBE": -0.1}, "spread_in_decades": 0.6}, {"celsius": 250, "log10_per_second": {"r²SCAN+rVV10": 5.1, "rev-vdW-DF2": 5.5, "RPBE": 5.1}, "spread_in_decades": 0.4}, {"celsius": 600, "log10_per_second": {"r²SCAN+rVV10": 7.9, "rev-vdW-DF2": 8.1, "RPBE": 7.9}, "spread_in_decades": 0.2}]}, {"of": "Backwards from the path's end over the saddle.", "rates": [{"celsius": 25, "log10_per_second": {"r²SCAN+rVV10": 9.8, "rev-vdW-DF2": 9.8, "RPBE": 9.7}, "spread_in_decades": 0.0}, {"celsius": 250, "log10_per_second": {"r²SCAN+rVV10": 10.8, "rev-vdW-DF2": 10.8, "RPBE": 10.7}, "spread_in_decades": 0.0}, {"celsius": 600, "log10_per_second": {"r²SCAN+rVV10": 11.3, "rev-vdW-DF2": 11.3, "RPBE": 11.3}, "spread_in_decades": 0.0}]}]}, "states": {"about": "All of these are r²SCAN+rVV10's, unless a key names another method. An atom's number is its place in the cell, and a bonded neighbour is any atom within about 1.3 times the sum of the covalent radii, which at a saddle can be a mere contact. Energies count from the surface before the step, with any arriving gas far away. An imaginary wavenumber is from DFT's curvature along a direction that the optimiser's model gave, so its size is a lower limit. Atoms' moments are Hirshfeld's. Where a molecule has no bound empty level, its LUMO is a state of its box. A d band's centre is taken from 10 eV below the Fermi level to 5 eV above. The dipole is the whole cell's, and is positive where its positive end is on top.", "in_order": [{"state": "the surface before the step", "is": "a minimum", "energy_eV": 0.0, "lengths_Å": {"Mo65–F69": 4.77, "Mo51–F69": 2.26, "Mo56–F69": 2.33}, "bonded_neighbours_Å": {"Mo51": "F69 2.26, 10 Mo at 2.66 to 3.18", "Mo56": "F69 2.33, 10 Mo at 2.57 to 3.18", "Mo65": "F68 1.89, F67 1.97, O66 2.08, Mo49 2.51, Mo54 2.53, Mo50 2.96, Mo53 3.01", "F69": "Mo55 2.13, Mo51 2.26, Mo56 2.33"}, "bader_charges_e": {"Mo51": 0.15, "Mo56": 0.1, "Mo65": 1.22, "F69": -0.75}, "work_function_eV": 5.08, "d_band_centres_from_the_fermi_level_eV": {"Mo51": -0.43, "Mo56": -0.38, "Mo65": -0.33}, "dipole_e_Å": -0.16}, {"state": "the path's start", "is": "a minimum", "energy_eV": 0.18, "lengths_Å": {"Mo65–F69": 3.85, "Mo51–F69": 2.27, "Mo56–F69": 2.26}, "other_bonds_since_the_reactants": "Mo49–O66 and Mo49–F68 formed, and Mo50–F67, Mo53–Mo65 and Mo58–O66 parted"}, {"state": "the saddle", "is": "a saddle", "energy_eV": 0.71, "lengths_Å": {"Mo65–F69": 2.33, "Mo51–F69": 2.74, "Mo56–F69": 3.63}, "angles_deg": {"Mo51–F69–Mo65": 99, "Mo56–F69–Mo65": 147}, "imaginary_wavenumber_per_cm": 98, "bonded_neighbours_Å": {"Mo51": "10 Mo at 2.65 to 3.18", "Mo56": "10 Mo at 2.62 to 3.15", "Mo65": "F67 1.87, F68 2.07, F69 2.33, O66 2.10, Mo50 2.33, Mo54 2.75, Mo49 2.98, Mo55 3.41", "F69": "Mo55 2.06, Mo65 2.33"}, "bader_charges_e": {"Mo51": 0.06, "Mo56": -0.05, "Mo65": 1.37, "F69": -0.73}, "work_function_eV": 5.23, "dipole_e_Å": -0.25, "other_bonds_since_the_reactants": "Mo49–O66, Mo49–F68 and Mo55–Mo65 formed, and Mo50–F67, Mo53–Mo65 and Mo58–O66 parted"}, {"state": "the path's end", "is": "a minimum", "energy_eV": 0.58, "lengths_Å": {"Mo65–F69": 2.16, "Mo51–F69": 3.68, "Mo56–F69": 4.12}, "bonded_neighbours_Å": {"Mo51": "10 Mo at 2.66 to 3.16", "Mo56": "10 Mo at 2.62 to 3.14", "Mo65": "F67 1.88, F68 2.06, F69 2.16, O66 2.06, Mo50 2.36, Mo54 2.73, Mo49 2.97, Mo55 3.42", "F69": "Mo55 2.12, Mo65 2.16"}, "bader_charges_e": {"Mo51": -0.02, "Mo56": -0.06, "Mo65": 1.46, "F69": -0.73}, "moments_muB": {"cell": 0.76, "Mo51": 0.02, "Mo56": -0.01, "Mo65": 0.62, "F69": 0.03}, "work_function_eV": 5.22, "dipole_e_Å": -0.24, "other_bonds_since_the_reactants": "Mo49–O66, Mo49–F68 and Mo55–Mo65 formed, and Mo50–F67, Mo53–Mo65 and Mo58–O66 parted"}, {"state": "the surface after the step", "is": "a minimum", "bonded_neighbours_Å": {"Mo51": "10 Mo at 2.65 to 3.15", "Mo56": "10 Mo at 2.65 to 3.14"}, "bader_charges_e": {"Mo51": -0.07, "Mo56": -0.07}, "work_function_eV": 4.74, "dipole_e_Å": 0.08}, {"state": "the leaving gas", "is": "a molecule of MoOF₃", "lengths_Å": {"Mo65–F69": 1.86}, "bonded_neighbours_Å": {"Mo65": "O66 1.66, F68 1.85, F69 1.86, F67 1.86", "F69": "Mo65 1.86"}, "bader_charges_e": {"Mo65": 2.59, "F69": -0.6}, "moments_muB": {"molecule": 1.0, "Mo65": 0.83}, "homo_lumo_gap_eV": {"r²SCAN+rVV10": 1.33}}]}, "structures": {"about": "Positions in Å of the reacting groups and the atoms that hold them, with the vacuum along +z. The minima and saddles are r²SCAN+rVV10's. The slab is periodic in its plane, so two bonded atoms may be printed a cell apart.", "the path's start": "Mo49 3.61 5.07 12.75; Mo50 2.61 7.75 12.58; Mo51 1.75 10.32 12.65; Mo53 6.43 5.07 12.63; Mo54 5.47 7.74 12.66; Mo55 4.60 10.22 12.63; Mo56 3.59 12.86 12.64; Mo65 3.70 7.34 14.63; O66 5.16 6.07 13.91; F67 3.28 8.66 15.87; F68 3.01 5.43 14.84; F69 3.32 11.13 14.07", "the saddle": "Mo49 3.62 5.10 12.79; Mo50 2.56 7.69 12.51; Mo51 1.77 10.29 12.65; Mo53 6.40 5.11 12.64; Mo54 5.50 7.75 12.61; Mo55 4.56 10.18 12.74; Mo56 3.62 12.84 12.58; Mo65 3.60 7.48 14.58; O66 5.13 6.21 13.90; F67 2.52 8.04 16.01; F68 3.00 5.51 14.82; F69 3.68 9.81 14.56", "the path's end": "Mo49 3.61 5.10 12.79; Mo50 2.60 7.72 12.55; Mo51 1.76 10.29 12.60; Mo53 6.42 5.08 12.64; Mo54 5.51 7.70 12.56; Mo55 4.52 10.21 12.75; Mo56 3.64 12.79 12.59; Mo65 3.73 7.45 14.60; O66 5.20 6.18 13.92; F67 2.70 8.21 15.98; F68 3.01 5.53 14.84; F69 4.64 9.40 14.71"}, "notes_on_the_results": {"doubts": ["The single point of the path's end has a force of 0.43 eV/Å, where the run that made its structure had 0.02. That run had no spin, and the single point has moments.", "The relaxation of the leaving gas ran out of steps, with a largest force of 0.07 eV/Å."]}, "run_times": ["search for an adatom's site with the learned potential PET-MAD and D3(BJ), 2 runs (69 atoms): 733 to 823 s each on 16 vCPUs (AMD EPYC).", "r²SCAN+rVV10 relaxation, with the learned potential PET-MAD choosing the steps, 9 runs (69 atoms): 170 to 388 s each on 16 vCPUs (AMD EPYC, AMD EPYC 9755, Intel Xeon).", "r²SCAN+rVV10 single point, with a search for lower electronic states, 13 runs (64 to 69 atoms): 522 to 1,472 s each on 16 vCPUs (AMD EPYC, AMD EPYC 9755, Intel Xeon, Intel Xeon Platinum 8488C).", "r²SCAN+rVV10 relaxations of a molecule in the DFT code, from several shapes and spins (5 atoms): 1,191 s on 8 vCPUs (Intel Xeon).", "search for the step's paths with the learned potential PET-MAD and D3(BJ) (69 atoms): 422 s on 16 vCPUs (AMD EPYC).", "starts for a second search with the learned potential PET-MAD and D3(BJ) (69 atoms): 184 s on 8 vCPUs (AMD EPYC).", "searches for saddles and their ends with a learned potential, and not DFT, 6 runs (69 atoms): 22 to 225 s each on one shared H100.", "single points on a second search's paths with the learned potential PET-MAD and D3(BJ) (69 atoms): 53 s on 4 vCPUs (AMD EPYC).", "r²SCAN+rVV10 search for saddles and their ends in the DFT code, with the learned potential PET-MAD choosing the steps (69 atoms): 1,916 s on 16 vCPUs (AMD EPYC).", "a run of the DFT code that needed more memory (64 atoms): 451 s on 16 vCPUs (AMD EPYC).", "r²SCAN+rVV10 relaxation, with the learned potential PET-MAD choosing the steps (64 atoms): 331 s on 32 vCPUs (AMD EPYC).", "r²SCAN+rVV10 relaxation of a molecule in the DFT code, with the learned potential PET-MAD choosing the steps, 3 runs (5 atoms): 116 to 817 s each on 8 vCPUs (AMD EPYC).", "r²SCAN+rVV10 single point of a molecule in the DFT code, with a search for lower electronic states, 3 runs (5 atoms): 58 to 126 s each on 8 vCPUs (AMD EPYC, Intel Xeon).", "rev-vdW-DF2 single point of a molecule in the DFT code, with a search for lower electronic states (5 atoms): 68 s on 8 vCPUs (Intel Xeon).", "RPBE single point of a molecule in the DFT code, with a search for lower electronic states (5 atoms): 38 s on 8 vCPUs (Intel Xeon).", "rev-vdW-DF2 single point, with a search for lower electronic states, 2 runs (69 atoms): 475 to 627 s each on 16 vCPUs (AMD EPYC 9755, Intel Xeon 6975P-C).", "RPBE single point, with a search for lower electronic states, 2 runs (69 atoms): 606 to 655 s each on 16 vCPUs (AMD EPYC 9755, Intel Xeon 6975P-C).", "r²SCAN+rVV10 single point, with a search for lower electronic states, 2 runs (69 atoms): 1,159 to 1,299 s each on 32 vCPUs (AMD EPYC 9755).", "rev-vdW-DF2 single points on 3 structures in the DFT code, with a search for lower electronic states (69 atoms): 782 s on 16 vCPUs (AMD EPYC).", "RPBE single points on 3 structures in the DFT code, with a search for lower electronic states (69 atoms): 978 s on 16 vCPUs (AMD EPYC).", "r²SCAN+rVV10 single points on 3 structures in the DFT code, with a search for lower electronic states (69 atoms): 2,284 s on 60 vCPUs (Intel Xeon).", "r²SCAN+rVV10 force constants by finite differences in the DFT code, 4 runs (64 to 69 atoms): 725 to 3,678 s each on 16 vCPUs (AMD EPYC, AMD EPYC 9755, Intel Xeon).", "r²SCAN+rVV10 force constants by finite differences in the DFT code (5 atoms): 481 s on 8 vCPUs (Intel Xeon).", "search for paths from an adatom's other sides with the learned potential PET-MAD and D3(BJ) (69 atoms): 2,007 s on 16 vCPUs (AMD EPYC).", "relaxations with a learned potential, and not DFT (69 atoms): 1 s on one shared H100.", "r²SCAN+rVV10 rough relaxation of a proposed saddle across its mode in the DFT code, with the learned potential PET-MAD choosing the steps, 4 runs (69 atoms): 171 to 229 s each on 16 vCPUs (AMD EPYC 9755).", "r²SCAN+rVV10 rough relaxation of a proposed minimum in the DFT code, with the learned potential PET-MAD choosing the steps, 2 runs (69 atoms): 141 to 465 s each on 16 vCPUs (AMD EPYC 9755)."]}